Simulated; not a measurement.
{"formula": "Fe2Ni6Pt", "space_group": "C2/m", "property": "orbital make-up of the electronic states", "method": {"name": "r²SCAN, with Löwdin's projections of the states", "program": "our DFT code", "known_error": "In our tests on 61 crystals, our DFT code and VASP agreed within 0.05 eV on a centre and 1 point on a share nine times in ten, but another choice of orbitals often changes a share by 10 to 60% of itself, and typically moves a centre by 0.1 eV, or by 0.3 for an early metal's d and 0.7 for a metal's p."}, "notes": ["Our DFT code projects the states on free atoms' orbitals, made orthogonal by Löwdin's method, and our own script averages over energy, so counts and shares are approximate.", "A shell's centre is the mean energy of the middle 80% of its filled states, over all its element's atoms, and its marks are the means around their 10% and 90% points. Its count includes its share of the bonds, so a formally empty shell has one too.", "Energies are from the Fermi level, and states are counted down to −12 eV. A shell may have gaps between its marks, so its centre is a mean and needn't be a level. Weight in a distant band can pull a mark far out, and the centre too.", "Densities of states are of both spins, and are converged to about 5%, except beside narrow peaks and in dips. Those at the Fermi level are averaged over about 0.1 eV, so beside a steep edge they take in its tail.", "The rest of the states lies in shells that aren't named, such as most elements' outer s, or in no orbital, as between the atoms. Most metals' empty p shells aren't projected on, so their neighbours' counts and shares take in part of that weight.", "These states are calculated without spin–orbit coupling, which would split Pt 5d.", "The remaining notes are on the crystal's structure and ground state.", "r²SCAN puts the magnetic metals Cr, Fe and Co too low in energy beside many of their compounds, so one that has been made can seem unstable, most of all where that element is among its competing phases.", "r²SCAN can give a metal moments that are too large, or that the real one lacks, and can choose the wrong order."], "values": {"filled_shells": {"Fe 3d": {"electrons_per_atom": 6.6, "centre_eV": -3.53, "lower_mark_eV": -5.5, "upper_mark_eV": -1.2}, "Ni 3d": {"electrons_per_atom": 8.8, "centre_eV": -2.28, "lower_mark_eV": -4.3, "upper_mark_eV": -0.8}, "Pt 5d": {"electrons_per_atom": 9.1, "centre_eV": -4.19, "lower_mark_eV": -6.0, "upper_mark_eV": -1.2}}, "states_at_the_fermi_level_per_eV_per_atom": 0.84, "mean_states_per_eV_per_atom_in_ranges_from_the_fermi_level": {"−1.5 to 0 eV": 1.48, "−0.3 to 0 eV": 0.8, "0 to 0.3 eV": 0.87, "0 to 1.5 eV": 0.86}, "shares_at_the_fermi_level_percent": {"Ni 3d": 66, "Fe 3d": 14, "Pt 5d": 8, "the rest": 12}, "states_at_the_fermi_level_per_eV_per_atom_of_its_element": {"Fe 3d": 0.53, "Ni 3d": 0.84, "Pt 5d": 0.59}}, "structure": {"cell": {"a": 8.023, "b": 3.573, "c": 7.581, "beta": 108.69}, "sites": [["Fe", "4i", 0.3246, 0, 0.7664], ["Ni", "4i", 0.0004, 0, 0.34], ["Ni", "4i", 0.3351, 0, 0.1193], ["Ni", "4i", 0.3354, 0, 0.449], ["Pt", "2a", 0, 0, 0]], "relaxed_in": "r²SCAN", "starting_structure": "a calculated one from the Alexandria database"}, "ground_state": {"method": "r²SCAN", "program": "our DFT code", "energy_above_hull_meV_per_atom": 49, "magnetic_order": "ferromagnetic"}, "notes_on_the_results": {"notes": ["Within 1.5 eV of the Fermi level the density of states, per eV and atom and averaged over about 0.1 eV, is highest (2.94) at −1.30 eV. Within 1.5 eV of the Fermi level it is lowest (0.59) at +0.55 eV."]}, "run_times": {"this_property": ["Our DFT code, r²SCAN single point with density of states (9 atoms, 11×11×11 k-mesh, 21×21×21 k-mesh for the density of states, spin-polarised): 4.1 min on 16 vCPUs (AMD EPYC)."]}}